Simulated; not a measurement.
{"formula": "C26H26Cd2N4O10", "space_group": "P-1", "property": "band gap", "method": {"name": "HSE06, without phonons or spin–orbit coupling, but for the values that name the coupling", "program": "dft", "known_error": "In our tests on crystals other than halides to which it gave 4 to 6 eV, HSE06 missed 14 measured band gaps by 0.4 eV on average, nearly always too narrow, and 28 edges of absorption by as much, either way."}, "notes": ["HSE06's band edges were sought on its k-mesh, at points where the ground state's bands lie at or near their edges, and where its own levels pointed to a narrower gap. So a place that symmetry doesn't fix is usually taken from those bands, and is only rough.", "Coordinates of k are in the reciprocal axes of the conventional cell."], "values": {"band_gap_eV": 4.35, "gap_type": "indirect, but nearly direct", "valence_top_at": "near k = (0.17, 0.12, 0)", "conduction_bottom_at": "zone-boundary point k = (0.5, 0.5, 0.5)", "least_direct_gap_eV": 4.37, "least_direct_gap_at": "near k = (0.32, 0.23, 0.19)", "band_gap_with_spin_orbit_eV": 4.35}, "structure": {"cell": {"a": 8.297, "b": 9.079, "c": 10.054, "alpha": 70.39, "beta": 66.08, "gamma": 79.93}, "sites": [["N", "2i", 0.0456, 0.0111, 0.2219], ["N", "2i", 0.0869, 0.8155, 0.9172], ["H", "2i", 0.0659, 0.1561, 0.4814], ["H", "2i", 0.1272, 0.2463, 0.1197], ["H", "2i", 0.1213, 0.8629, 0.5493], ["H", "2i", 0.1067, 0.186, 0.7132], ["H", "2i", 0.1573, 0.5482, 0.5562], ["H", "2i", 0.2094, 0.8321, 0.2966], ["H", "2i", 0.2572, 0.0253, 0.2743], ["H", "2i", 0.2759, 0.9666, 0.8904], ["H", "2i", 0.4083, 0.901, 0.4535], ["H", "2i", 0.4769, 0.2063, 0.3404], ["H", "2i", 0.4806, 0.6689, 0.0632], ["H", "2i", 0.4952, 0.2224, 0.756], ["H", "2i", 0.4684, 0.3068, 0.1048], ["Cd", "2i", 0.176, 0.5874, 0.0474], ["C", "2i", 0.0408, 0.1605, 0.136], ["C", "2i", 0.0394, 0.923, 0.4829], ["C", "2i", 0.0867, 0.0639, 0.7744], ["C", "2i", 0.1522, 0.9447, 0.315], ["C", "2i", 0.1679, 0.9551, 0.8617], ["C", "2i", 0.2498, 0.459, 0.7997], ["C", "2i", 0.2462, 0.4548, 0.3067], ["C", "2i", 0.2543, 0.4514, 0.5532], ["C", "2i", 0.312, 0.3863, 0.4336], ["C", "2i", 0.3197, 0.3918, 0.6694], ["C", "2i", 0.4332, 0.2584, 0.4326], ["C", "2i", 0.4448, 0.2672, 0.6652], ["C", "2i", 0.4991, 0.1993, 0.548], ["O", "2i", 0.097, 0.5231, 0.8322], ["O", "2i", 0.1693, 0.5879, 0.2909], ["O", "2i", 0.273, 0.3756, 0.2155], ["O", "2i", 0.3458, 0.4505, 0.8734], ["O", "2i", 0.4341, 0.7177, 0.9828]], "relaxed_in": "r²SCAN+rVV10", "starting_structure": "a measured one from the Crystallography Open Database"}, "ground_state": {"method": "r²SCAN+rVV10", "program": "dft", "energy_above_hull_meV_per_atom": 151, "band_gap_eV": 3.53, "magnetic_order": "none"}, "notes_on_the_results": {"notes": ["Spin–orbit coupling doesn't change the gap in r²SCAN on this structure, and so is taken not to change HSE06's.", "The remaining notes are on the crystal's structure and ground state.", "Its volume ends 6% smaller than in the measured structure from which it began. The calculation leaves out thermal and zero-point expansion."]}, "run_times": {"this_property": ["HSE06 single point with band energies (68 atoms, 12 k-points, bands at 8 k-points): 32 s on 32 vCPUs (AMD EPYC).", "r²SCAN single point, 2 runs (68 atoms): 10 s (18 k-points) and 25 s (72 k-points) on 16 vCPUs (AMD EPYC).", "r²SCAN single point with band energies, 2 runs (68 atoms, 18 k-points): 22 s (bands at 52 k-points) and 33 s (bands at 78 k-points) on 16 vCPUs (AMD EPYC).", "r²SCAN+SOC single point with band energies (68 atoms, 18 k-points, with a search for the band edges over many further k-points): 38 s on 16 vCPUs (AMD EPYC).", "Together these used 51 vCPU-minutes.", "Of these, the runs added for a study of the band edges with spin–orbit coupling (methods run: r²SCAN, r²SCAN+SOC) used 34 vCPU-minutes.", "A calculation may also rest on runs that weren't added for it."]}}